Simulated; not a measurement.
{"material": "amorphous SiO₂/largely crystalline HfO₂ with an oxide layer of Sc, at 3.6×10¹⁴ cations/cm²", "family": "thinner and thicker dipole layers between amorphous silica and largely crystalline hafnia", "design": {"dopant": "Sc", "codopant": null, "share": 50, "cations": 4}, "added_cations_1e14_per_cm2": {"Sc": 3.63}, "method": "Learned potentials made this structure. NEP89 quenched the two films, and PET-MAD relaxed them, and then, with every mass set to 25 u, melted the middle of the stack at 5000 K, held it at 3200 K for 4.5 ps, cooled it to 1400 K in 9 ps and then to 100 K, and relaxed it. r²SCAN at 500 eV (PAW, Γ point, dipole correction) then relaxed it for up to 12 steps, towards 0.12 eV/Å. Atoms tagged 0 stayed where the potentials put them, and those tagged 2 moved as one body. The undoped stacks' and crystalline oxides' values were calculated beforehand in the DFT code, with the same PAW files. A threshold shift is the vacuum step of a blank, which is the same stack with a layer of HfO₂, less this stack's. The blank's layer has as many cations as this one. What HSE06 adds to the blank is taken from a blank with eight. No cell was tested for whether bonds still join the silica to the hafnia.", "check_against_measurements": "At this dose the method failed its check. With La, Al and Y, mean shifts from the blank were 0.165 V off, where predicting no shift gives 0.166, though the three came out in the measured order. From the stack with no layer, which wasn't the check's zero, they were 0.05 V off. The measured values were interpolated or scaled from other doses, and the other elements and quantities are unchecked at this one. Measured with Sc alone, in other stacks: −0.05 V for a whole film of its oxide, with fixed charge taken out (Adachi et al., ECS Transactions 11(4), 157, 2007).", "limits": "There is no silicon channel, gate metal or fixed charge, and the layer was put at the interface by hand. The potentials have no explicit long-range electrostatics. PET-MAD's energies favour large dipoles more than r²SCAN's do, so it probably exaggerates differences between layers. The slab's free faces can set its gap. The melt's height is fixed by an assumed volume for each oxide, which the added thickness mostly repeats.", "note": "This is one small glass. Its step scatters from glass to glass by 0.6 to 1.2 V, depending on the layer, so only the mean of many is a prediction. A state's shares are as the DFT code divides it among the atoms, and another division would give other shares.", "zero_of_the_shifts": "The blank only adds HfO₂ to HfO₂, which should shift nothing, yet its vacuum step lies 0.21 ± 0.05 V from that of the stack with no layer, for an unknown cause. So the zero of these shifts is unsure by about that much, and those from the blank were mostly more negative than the measured ones. This layer's mean shift is negative from the blank and positive from the stack with no layer, so the calculation doesn't show which way it moves a threshold.", "threshold_shift_of_all_cells_V": {"mean": -0.007, "standard_error": 0.067, "cells": 128, "mean_from_the_stack_with_no_layer": 0.206}, "r2SCAN": {"vacuum_step_hafnia_less_silica_eV": -1.444, "slab_gap_eV": 4.191, "highest_filled_state_shares": {"Si": 0.0, "O": 0.95, "Hf": 0.04, "Sc": 0.0}, "lowest_empty_state_shares": {"Si": 0.0, "O": 0.39, "Hf": 0.58, "Sc": 0.02}, "threshold_shift_V": 0.513, "largest_force_left_eV_per_angstrom": 0.112, "dopants": {"Sc": {"effective_coordination_number": 4.3, "oxygen_bond_angstrom": 2.055, "share_of_its_oxygens_on_Si": 0.53, "share_of_its_oxygens_on_Hf": 0.65}}, "Si_O_Si_bridges": 42, "oxygens_on_one_Si": 12, "O_O_bonds": 0}, "structure_from_the_learned_potentials": {"cell_angstrom": [10.5, 10.5, 27.0], "elements": "Si O Si O O Si Si O Si O O O O Si O Si O O O O Si O Si O O Si Si Si O O O O Si O O Si O O O Si O O O Si O Si O O O O O O O Si Si O O O O O O O Si Si Si O Si O O Si O O O Hf O O O Hf Hf O Hf O O O O O O O O O O Hf O O O Hf O O O Hf O O O O O Hf O O O Hf O Hf O Hf Hf O Hf O O O O O Hf Hf O Hf Hf O O O Hf O Hf Hf O O Hf O O O Hf O Hf Hf O O O O Sc O Sc Sc Sc O", "tags": "0000110001101111111110100001111010101101010011010100110011100000000011001221112122121221222111111121221122212212212212111222111122122112212221111111111111", "positions_angstrom": [[4.75, 7.036, 8.351], [2.42, 5.132, 5.606], [0.911, 1.338, 5.87], [9.968, 1.146, 5.101], [8.253, 0.49, 11.767], [7.306, 5.644, 9.016], [4.015, 5.354, 5.983], [6.361, 6.863, 8.561], [9.177, 10.267, 5.534], [10.13, 7.99, 9.377], [4.729, 3.93, 11.983], [8.077, 5.046, 7.704], [2.928, 4.282, 14.162], [4.812, 9.937, 12.407], [6.365, 4.559, 9.806], [10.322, 0.364, 14.888], [2.001, 4.656, 10.582], [10.467, 6.362, 11.495], [4.487, 0.168, 8.992], [2.108, 8.946, 9.083], [1.396, 4.744, 9.041], [4.184, 5.686, 7.592], [3.644, 9.341, 9.614], [8.884, 2.545, 7.816], [4.571, 6.675, 5.195], [6.017, 2.934, 5.958], [1.333, 4.062, 6.199], [6.944, 1.327, 11.217], [6.035, 9.011, 12.916], [8.014, 7.308, 14.488], [3.644, 9.569, 11.258], [9.097, 10.41, 7.174], [0.434, 4.79, 11.196], [2.568, 8.235, 5.214], [3.688, 10.123, 13.577], [8.727, 3.839, 6.843], [0.498, 10.234, 11.65], [6.862, 1.277, 9.582], [7.56, 3.459, 5.754], [9.424, 7.285, 10.646], [10.188, 4.301, 6.206], [7.123, 2.863, 11.658], [1.618, 2.688, 5.364], [0.97, 7.788, 8.567], [1.55, 6.298, 8.613], [9.551, 10.252, 11.014], [4.386, 8.223, 7.291], [0.057, 3.881, 12.434], [6.209, 0.022, 7.21], [9.626, 0.538, 9.571], [0.701, 8.116, 7.032], [10.209, 9.089, 5.014], [10.375, 4.437, 9.64], [4.316, 3.661, 13.568], [6.171, 10.5, 5.58], [0.667, 1.459, 7.47], [8.295, 6.316, 10.09], [6.926, 5.41, 12.219], [4.277, 7.792, 9.683], [5.818, 1.536, 5.119], [7.659, 10.104, 5.004], [1.819, 3.884, 7.72], [4.148, 8.184, 5.668], [5.887, 1.155, 8.32], [1.2, 8.951, 5.728], [4.926, 4.071, 5.566], [9.696, 1.158, 8.06], [5.078, 9.391, 5.079], [3.97, 6.087, 16.023], [6.229, 4.207, 11.397], [1.77, 10.483, 5.74], [5.759, 2.565, 7.529], [4.269, 8.0, 17.57], [4.306, 2.585, 21.571], [0.305, 9.589, 19.983], [4.06, 4.446, 17.879], [5.501, 4.388, 14.415], [5.239, 9.789, 17.877], [6.972, 7.835, 20.469], [2.195, 7.977, 14.178], [4.308, 6.084, 21.57], [3.162, 0.836, 21.993], [9.816, 8.143, 17.375], [5.605, 7.833, 21.941], [1.26, 4.349, 18.271], [0.308, 6.087, 19.983], [5.556, 9.588, 19.985], [5.575, 0.755, 11.818], [0.353, 4.335, 21.938], [8.082, 2.585, 20.18], [8.084, 6.085, 20.178], [3.447, 0.841, 15.227], [6.789, 7.849, 18.199], [8.991, 2.634, 17.431], [6.666, 5.988, 16.275], [5.207, 6.169, 17.73], [6.586, 4.394, 18.393], [2.248, 9.641, 16.468], [8.412, 4.335, 21.991], [0.302, 6.242, 17.892], [5.553, 2.586, 19.984], [3.164, 7.836, 21.992], [0.813, 3.324, 15.882], [1.626, 7.786, 18.333], [0.302, 2.584, 19.98], [9.557, 2.584, 21.568], [3.161, 4.336, 21.996], [4.247, 2.098, 13.926], [5.603, 4.334, 21.94], [9.56, 9.584, 21.571], [6.922, 0.548, 18.274], [9.557, 6.084, 21.568], [0.356, 0.836, 21.94], [7.777, 4.126, 16.844], [1.721, 4.335, 20.467], [2.834, 9.586, 20.181], [2.708, 7.665, 16.001], [5.556, 6.085, 19.983], [1.371, 0.698, 14.448], [1.397, 6.108, 16.234], [3.352, 2.471, 16.513], [8.414, 0.837, 21.995], [4.308, 9.585, 21.57], [6.971, 0.835, 20.47], [10.122, 0.342, 16.55], [2.712, 4.419, 16.135], [8.024, 7.689, 16.594], [8.422, 4.311, 14.824], [2.831, 2.586, 20.182], [2.835, 6.084, 20.181], [4.969, 2.591, 17.896], [5.604, 0.837, 21.942], [1.72, 0.834, 20.466], [7.043, 5.554, 14.145], [5.04, 0.019, 16.035], [8.083, 9.586, 20.187], [1.722, 7.835, 20.467], [4.211, 0.84, 18.456], [8.414, 7.832, 21.995], [0.355, 7.836, 21.939], [6.97, 4.335, 20.467], [6.488, 2.538, 16.5], [0.764, 9.603, 17.79], [0.438, 2.556, 17.733], [9.248, 1.554, 14.562], [7.658, 9.529, 15.785], [9.029, 5.709, 17.249], [1.385, 0.93, 18.391], [10.108, 3.327, 14.245], [9.951, 9.509, 14.112], [7.823, 0.942, 16.583], [1.713, 9.532, 13.086], [7.903, 9.104, 13.661], [8.916, 8.667, 11.393]]}, "structure_after_r2SCAN": {"cell_angstrom": [10.5, 10.5, 27.0], "elements": "Si O Si O O Si Si O Si O O O O Si O Si O O O O Si O Si O O Si Si Si O O O O Si O O Si O O O Si O O O Si O Si O O O O O O O Si Si O O O O O O O Si Si Si O Si O O Si O O O Hf O O O Hf Hf O Hf O O O O O O O O O O Hf O O O Hf O O O Hf O O O O O Hf O O O Hf O Hf O Hf Hf O Hf O O O O O Hf Hf O Hf Hf O O O Hf O Hf Hf O O Hf O O O Hf O Hf Hf O O O O Sc O Sc Sc Sc O", "tags": "0000110001101111111110100001111010101101010011010100110011100000000011001221112122121221222111111121221122212212212212111222111122122112212221111111111111", "positions_angstrom": [[4.75, 7.036, 8.351], [2.42, 5.132, 5.606], [0.911, 1.338, 5.87], [9.968, 1.146, 5.101], [8.19, 0.559, 11.774], [7.337, 5.674, 8.998], [4.015, 5.354, 5.983], [6.361, 6.863, 8.561], [9.177, 10.267, 5.534], [10.138, 8.056, 9.363], [4.744, 4.242, 11.906], [8.077, 5.046, 7.704], [2.89, 4.725, 14.04], [4.716, 10.118, 12.409], [6.424, 4.586, 9.79], [10.228, 0.836, 14.81], [1.993, 4.704, 10.565], [10.474, 6.45, 11.464], [4.496, 0.182, 8.986], [2.119, 8.943, 9.073], [1.395, 4.758, 9.024], [4.184, 5.686, 7.592], [3.646, 9.355, 9.614], [8.884, 2.545, 7.816], [4.571, 6.675, 5.195], [6.017, 2.934, 5.958], [1.333, 4.062, 6.199], [6.9, 1.444, 11.21], [5.914, 9.204, 13.003], [8.041, 7.742, 14.427], [3.638, 9.632, 11.247], [9.097, 10.41, 7.174], [0.428, 4.879, 11.155], [2.568, 8.235, 5.214], [3.59, 10.516, 13.522], [8.727, 3.839, 6.843], [0.46, 10.346, 11.563], [6.85, 1.335, 9.586], [7.56, 3.459, 5.754], [9.421, 7.368, 10.626], [10.188, 4.301, 6.206], [7.098, 2.966, 11.69], [1.618, 2.688, 5.364], [0.97, 7.788, 8.567], [1.548, 6.304, 8.583], [9.493, 10.315, 10.992], [4.386, 8.223, 7.291], [0.029, 3.983, 12.387], [6.209, 0.022, 7.21], [9.55, 0.587, 9.562], [0.701, 8.116, 7.032], [10.209, 9.089, 5.014], [10.366, 4.49, 9.613], [4.284, 4.083, 13.487], [6.171, 10.5, 5.58], [0.667, 1.459, 7.47], [8.326, 6.384, 10.04], [7.017, 5.566, 12.158], [4.285, 7.804, 9.684], [5.818, 1.536, 5.119], [7.659, 10.104, 5.004], [1.819, 3.884, 7.72], [4.148, 8.184, 5.668], [5.887, 1.155, 8.32], [1.2, 8.951, 5.728], [4.926, 4.071, 5.566], [9.696, 1.158, 8.06], [5.078, 9.391, 5.079], [3.92, 6.604, 15.928], [6.281, 4.351, 11.388], [1.77, 10.483, 5.74], [5.759, 2.565, 7.529], [4.23, 8.516, 17.505], [4.249, 3.138, 21.46], [0.249, 10.142, 19.871], [4.006, 4.95, 17.759], [5.429, 4.876, 14.334], [5.21, 10.301, 17.775], [6.915, 8.388, 20.357], [2.101, 8.376, 14.173], [4.251, 6.637, 21.459], [3.106, 1.389, 21.882], [9.783, 8.647, 17.26], [5.548, 8.387, 21.829], [1.2, 4.883, 18.19], [0.251, 6.64, 19.871], [5.499, 10.141, 19.873], [5.521, 0.905, 11.806], [0.296, 4.888, 21.826], [8.025, 3.138, 20.068], [8.027, 6.639, 20.066], [3.378, 1.308, 15.134], [6.745, 8.384, 18.099], [8.938, 3.156, 17.303], [6.595, 6.498, 16.165], [5.16, 6.673, 17.633], [6.529, 4.949, 18.288], [2.199, 10.172, 16.364], [8.355, 4.889, 21.879], [0.243, 6.769, 17.784], [5.496, 3.14, 19.873], [3.107, 8.39, 21.881], [0.757, 3.844, 15.798], [1.586, 8.317, 18.201], [0.246, 3.138, 19.868], [9.5, 3.138, 21.456], [3.104, 4.889, 21.884], [4.227, 2.526, 13.854], [5.546, 4.888, 21.829], [9.503, 10.138, 21.46], [6.881, 1.088, 18.161], [9.5, 6.638, 21.456], [0.299, 1.39, 21.828], [7.714, 4.645, 16.743], [1.664, 4.889, 20.355], [2.777, 10.14, 20.069], [2.648, 8.151, 15.995], [5.499, 6.638, 19.872], [1.263, 1.198, 14.366], [1.348, 6.579, 16.154], [3.29, 2.96, 16.403], [8.357, 1.391, 21.884], [4.251, 10.139, 21.458], [6.914, 1.389, 20.358], [10.034, 0.818, 16.463], [2.676, 4.916, 16.007], [7.989, 8.163, 16.509], [8.34, 4.822, 14.741], [2.774, 3.14, 20.07], [2.778, 6.638, 20.069], [4.906, 3.088, 17.78], [5.547, 1.39, 21.83], [1.663, 1.388, 20.354], [6.962, 6.051, 14.029], [5.0, 0.546, 15.949], [8.026, 10.139, 20.075], [1.666, 8.389, 20.355], [4.163, 1.348, 18.359], [8.357, 8.386, 21.883], [0.298, 8.39, 21.827], [6.913, 4.889, 20.355], [6.425, 3.07, 16.39], [0.711, 10.142, 17.683], [0.377, 3.106, 17.65], [9.105, 1.991, 14.508], [7.596, 10.002, 15.688], [8.961, 6.223, 17.176], [1.319, 1.474, 18.278], [9.996, 3.763, 14.221], [9.901, 9.964, 14.044], [7.744, 1.467, 16.438], [1.591, 9.909, 13.123], [7.83, 9.528, 13.649], [8.886, 8.749, 11.353]]}, "run_times": ["melt and quench of 2 cells with the learned potential PET-MAD, 64 runs (154 atoms): 1,883 to 4,346 s each on 4 vCPUs (AMD EPYC, Intel Xeon).", "r²SCAN relaxation, 128 runs (154 atoms): 101 to 874 s each on 16 vCPUs (AMD EPYC, Intel Xeon).", "HSE06 single point, 4 runs (154 atoms): 328 to 434 s each on 16 vCPUs (AMD EPYC)."]}